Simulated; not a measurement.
{"material": "amorphous Ti₆₂Pb₃₈ oxide", "family": "optical oxide films and glasses", "design": {"base": "Ti", "second": "Pb", "second_percent": 38, "third": null, "third_percent": 0, "fourth": null, "fourth_percent": 0}, "nominal_atomic_percent": {"O": 61.83, "Pb": 14.5, "Ti": 23.66}, "method": "One cell of this glass, which learned potentials quenched from the melt and DFT then relaxed. One cell's values scatter about the glass's. Springs kept the hot anions from pairing. So fast a quench leaves more disorder than a real glass has, and the composition may really crystallise or unmix. VASP then calculated the cells in r²SCAN+rVV10 at one k-point, without spin. A cell counts as relaxed if no force is over 0.15 eV/Å. A learned potential proposes how the ions follow a strain or a field, and directions in which it slides are pinned. That can leave one cell's modulus a fifth too high. The moduli are Voigt's averages, an upper bound. Neighbours are counted within 1.32 times the cation's usual distance to its three nearest anions, and their means are over the cations. The mean bond length averages each kind of bond's median. The formation energy is from the elements' crystals and molecules, whose runs had their own cutoff and k-meshes, with no correction. The electrons' responses are plain r²SCAN's. The spectrum is of independent electrons on a finer mesh, with the empty bands raised by HSE06's shift. Tauc's line is fitted where α is 30,000 to 200,000 per cm, and no gap is given where it ends well below the cells' lowest transitions. The index is at 633 nm, from ε∞ in a finite field, with that spectrum's dispersion.", "check_against_measurements": {"summary": "Against measurements on dense films and bulk glasses of oxides and oxynitrides, this method's mean error, and its root-mean-square error in a change, were: density 1% low and 5% (45 cases); Young's modulus 18% low and 21% (29 cases); index 1% high and 3% (34 cases); dielectric constant κ 3% low and 37% (76 cases); Tauc gap 13% low and 23% (31 cases, and 1 with no value). Over amorphous materials of all sorts, they were 1% high and 2% for 50 bond lengths, and 1% high and 13% for 53 coordination numbers. No formation energy or thermal conductivity was compared.", "properties": {"density": {"bar": "met", "least_change_taken_as_resolved": "12%"}, "Young's modulus": {"bar": "missed, with an error in a change of 21% (23% among films), against a bar of 11% and 64% for predicting no change", "least_change_taken_as_resolved": "26%"}, "refractive index": {"bar": "missed, with an error in a change of 4.1% among films, against a bar of 3.5% and 19% for predicting no change", "least_change_taken_as_resolved": "7%"}, "dielectric constant κ": {"bar": "missed, with an error in a change of 37% (45% among films), against a bar of 15% and 90% for predicting no change", "least_change_taken_as_resolved": "57%"}, "Tauc gap": {"bar": "missed, with an error in a change of 23%, against a bar of 9% and 39% for predicting no change", "least_change_taken_as_resolved": "26%"}, "mean bond length": {"bar": "missed, with an error in a change of 2.7% among films, against a bar of 2% and 22% for predicting no change", "least_change_taken_as_resolved": "4%"}, "mean coordination number": {"bar": "missed, with an error in a change of 13% (15% among films), against a bar of 10% and 69% for predicting no change", "least_change_taken_as_resolved": "17%"}}}, "atoms_in_the_cell": {"O": 63, "Pb": 15, "Ti": 24}, "density_g_per_cm3": 5.999, "youngs_modulus_gpa": 64.541, "mean_coordination": 5.487, "mean_bond_length_angstrom": 2.175, "formation_energy_ev_per_atom": -2.726, "static_dielectric_constant": 25.842, "refractive_index": 2.37, "tauc_gap_ev": 3.672, "bulk_modulus_gpa": 65.596, "shear_modulus_gpa": 24.154, "electronic_dielectric_constant": 5.268, "hse06_gap_between_levels_at_gamma_ev": 3.706, "failures": [], "structure_from_the_learned_potential": {"cubic_cell_side_angstrom": 11.377, "positions_angstrom": {"O": [[8.228, 1.879, 6.904], [9.601, 11.134, 5.235], [6.285, 3.819, 6.007], [6.225, 8.925, 9.233], [2.194, 6.456, 11.18], [6.306, 7.297, 1.473], [5.265, 4.736, 2.863], [4.166, 4.291, 0.247], [1.588, 4.301, 1.546], [10.616, 1.153, 3.423], [10.376, 7.424, 11.26], [1.237, 0.779, 9.03], [3.482, 10.726, 5.946], [0.727, 7.391, 2.026], [3.914, 5.772, 5.859], [4.798, 1.43, 4.166], [5.816, 0.298, 0.19], [6.813, 0.244, 9.075], [5.237, 10.22, 3.084], [1.376, 1.574, 0.273], [7.565, 6.581, 10.017], [10.417, 9.928, 1.162], [1.192, 5.012, 6.396], [4.7, 4.61, 8.72], [0.605, 10.426, 5.93], [4.963, 6.491, 10.736], [7.985, 0.14, 2.354], [7.569, 4.1, 8.501], [10.781, 6.393, 4.812], [10.969, 8.863, 3.649], [10.046, 4.446, 2.692], [2.127, 3.968, 10.138], [3.629, 2.289, 1.73], [7.028, 0.159, 4.685], [6.956, 4.822, 0.766], [3.344, 3.824, 4.121], [9.084, 7.152, 2.55], [3.735, 1.852, 10.595], [8.227, 2.48, 4.086], [2.342, 8.901, 4.27], [2.082, 6.079, 3.757], [3.766, 6.522, 2.006], [6.506, 2.87, 10.609], [7.596, 5.702, 4.018], [10.423, 6.592, 7.97], [1.185, 7.65, 6.054], [10.032, 10.761, 8.357], [2.169, 10.376, 11.359], [1.746, 1.226, 4.507], [9.284, 4.569, 5.714], [5.037, 9.203, 11.338], [1.463, 9.629, 8.06], [3.513, 2.054, 6.76], [10.743, 3.958, 7.995], [7.881, 9.049, 11.364], [3.479, 8.169, 7.009], [5.288, 7.201, 4.059], [7.6, 8.635, 4.239], [2.528, 6.176, 8.574], [6.129, 2.142, 2.1], [3.921, 10.91, 9.336], [9.226, 4.233, 10.697], [11.375, 1.388, 6.71]], "Pb": [[2.98, 8.608, 9.5], [5.683, 2.448, 8.242], [0.876, 11.163, 1.855], [8.49, 3.222, 1.552], [9.206, 8.172, 9.42], [7.945, 11.004, 7.229], [9.365, 2.482, 8.882], [1.051, 3.873, 3.927], [6.005, 5.726, 7.153], [8.646, 11.092, 0.202], [5.508, 9.219, 5.224], [11.317, 5.508, 10.091], [1.673, 3.02, 7.858], [3.789, 9.07, 1.768], [9.63, 8.762, 5.394]], "Ti": [[4.588, 2.97, 3.082], [9.432, 5.646, 3.795], [5.34, 2.024, 0.308], [10.392, 8.122, 1.561], [0.986, 7.718, 4.098], [8.845, 0.74, 3.876], [3.996, 5.76, 3.943], [0.069, 0.596, 5.109], [2.487, 0.434, 10.328], [7.074, 7.248, 3.215], [2.467, 6.424, 6.789], [2.018, 6.118, 1.521], [6.175, 0.367, 3.152], [3.386, 1.059, 5.353], [6.428, 8.001, 10.895], [2.442, 3.055, 0.353], [2.266, 9.304, 6.254], [7.947, 3.259, 5.735], [10.732, 5.34, 6.754], [5.602, 10.568, 9.951], [0.303, 11.079, 7.817], [5.34, 5.619, 1.043], [3.609, 5.277, 9.988], [7.569, 4.725, 10.247]]}}, "structure_relaxed_by_dft": {"cubic_cell_side_angstrom": 11.337, "positions_angstrom": {"O": [[8.18, 1.876, 6.864], [9.571, 11.114, 5.239], [6.246, 3.796, 5.97], [6.196, 8.897, 9.192], [2.192, 6.442, 11.139], [6.251, 7.283, 1.471], [5.26, 4.724, 2.858], [4.17, 4.259, 0.239], [1.556, 4.274, 1.532], [10.59, 1.123, 3.385], [10.32, 7.391, 11.221], [1.228, 0.815, 9.002], [3.5, 10.664, 5.89], [0.707, 7.374, 2.016], [3.903, 5.717, 5.84], [4.792, 1.408, 4.146], [5.813, 0.289, 0.222], [6.822, 0.25, 9.074], [5.242, 10.152, 3.1], [1.38, 1.541, 0.299], [7.533, 6.567, 9.982], [10.376, 9.898, 1.127], [1.171, 5.011, 6.348], [4.665, 4.586, 8.66], [0.6, 10.39, 5.908], [4.939, 6.459, 10.69], [7.965, 0.133, 2.328], [7.538, 4.116, 8.457], [10.722, 6.419, 4.797], [10.909, 8.866, 3.62], [10.034, 4.446, 2.693], [2.119, 3.94, 10.108], [3.637, 2.265, 1.727], [7.016, 0.162, 4.653], [6.955, 4.807, 0.782], [3.328, 3.809, 4.095], [9.028, 7.123, 2.528], [3.73, 1.843, 10.56], [8.231, 2.484, 4.061], [2.315, 8.875, 4.232], [2.057, 6.06, 3.74], [3.742, 6.46, 1.991], [6.504, 2.861, 10.566], [7.549, 5.682, 4.015], [10.404, 6.598, 7.953], [1.178, 7.642, 6.036], [10.001, 10.728, 8.342], [2.159, 10.3, 11.28], [1.743, 1.245, 4.492], [9.248, 4.576, 5.69], [4.98, 9.167, 11.281], [1.49, 9.612, 8.031], [3.528, 2.019, 6.751], [10.703, 3.963, 7.979], [7.833, 9.03, 11.335], [3.494, 8.118, 6.95], [5.242, 7.187, 4.05], [7.589, 8.591, 4.254], [2.509, 6.146, 8.541], [6.136, 2.156, 2.09], [3.918, 10.885, 9.285], [9.205, 4.227, 10.654], [11.331, 1.396, 6.7]], "Pb": [[2.974, 8.577, 9.56], [5.645, 2.439, 8.186], [0.862, 11.081, 1.877], [8.522, 3.197, 1.525], [9.181, 8.161, 9.377], [7.897, 10.955, 7.2], [9.322, 2.46, 8.852], [1.011, 3.833, 3.92], [6.002, 5.721, 7.118], [8.601, 11.085, 0.161], [5.485, 9.19, 5.281], [11.281, 5.483, 10.04], [1.674, 3.029, 7.832], [3.779, 9.0, 1.822], [9.613, 8.724, 5.418]], "Ti": [[4.594, 2.952, 3.082], [9.384, 5.654, 3.781], [5.337, 2.024, 0.313], [10.331, 8.101, 1.551], [0.966, 7.701, 4.068], [8.811, 0.733, 3.864], [3.968, 5.724, 3.922], [0.065, 0.594, 5.097], [2.478, 0.423, 10.287], [7.026, 7.233, 3.225], [2.471, 6.403, 6.758], [1.985, 6.085, 1.516], [6.167, 0.349, 3.109], [3.382, 1.043, 5.329], [6.397, 7.975, 10.856], [2.438, 3.02, 0.362], [2.252, 9.262, 6.259], [7.921, 3.259, 5.703], [10.688, 5.336, 6.734], [5.586, 10.533, 9.925], [0.303, 11.058, 7.794], [5.331, 5.588, 1.044], [3.597, 5.249, 9.951], [7.543, 4.714, 10.21]]}}, "run_times": ["melt and quench on the learned potential PET-MAD-S 1.6 (with VASP's single points, to correct its pressure), 6 runs (100 to 102 atoms): 4,233 to 8,040 s each on 4 vCPUs (AMD EPYC, Intel Xeon).", "r²SCAN+rVV10 relaxation in VASP, 6 runs (100 to 102 atoms): 534 to 1,602 s each on 16 vCPUs (AMD EPYC, Intel Xeon).", "r²SCAN response to a field in VASP, 4 runs (100 to 102 atoms): 1,250 to 3,125 s each on 16 vCPUs (AMD EPYC, Intel Xeon).", "r²SCAN response to a field in VASP (again, by damped steps, as the Born charges had missed their sum rule), 4 runs (100 to 102 atoms): 1,777 to 4,418 s each on 16 vCPUs (AMD EPYC, Intel Xeon).", "r²SCAN+rVV10 force constants in VASP, 4 runs (100 to 102 atoms): 792 to 1,994 s each on 16 vCPUs (AMD EPYC, Intel Xeon).", "r²SCAN+rVV10 elastic constants in VASP, 6 runs (100 to 102 atoms): 1,396 to 2,723 s each on 16 vCPUs (AMD EPYC, Intel Xeon).", "HSE06 levels in VASP, 4 runs (100 to 102 atoms): 339 to 917 s each on 16 vCPUs (AMD EPYC, Intel Xeon).", "r²SCAN optical spectrum in VASP, 4 runs (100 to 102 atoms): 781 to 1,678 s each on 16 vCPUs (AMD EPYC, Intel Xeon)."]}